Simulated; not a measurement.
{"step": "CH3C(CH)(O)O* → CH3C(C)(O)O* + H*", "face": "Ir(100)", "about": "Part of a network of reactions for the thermal atomic layer deposition of Ir on itself. The slab was cut from the crystal at rev-vdW-DF2's lattice (a = 3.859 Å), and is 7.7 Å thick, with its lowest 60% of atoms held. In rev-vdW-DF2 its surface energy is 22% above that of the lowest face that was tried, (111). In rev-vdW-DF2's tests of this slab with Cl, CO and an adatom, a finer k-mesh than the energies' moved an energy of adsorption by up to 0.009 eV (0.5%), a wider cell (where the site was the same) by 0.02 eV (0.9%), and more held layers by 0.06 eV (3.3%), where the percentages are of those energies' mean size. This face is as it was cut. A real clean Ir(100) takes on a denser, nearly hexagonal top layer, which many adsorbates undo, and which wasn't calculated.", "method": "Plane-wave PAW DFT in our DFT code. rev-vdW-DF2 made the structures and vibrations, from starts that learned potentials proposed, and r²SCAN+rVV10, optB88-vdW and RPBE are single points on those structures. optB88-vdW is close kin to rev-vdW-DF2, so their agreement shows little, and RPBE has no dispersion, so it binds large fragments too weakly. A star marks what is adsorbed. Each fragment is alone in its cell on a clean face, where a film that grows is crowded and rough. Energies are electronic, with no zero-point energy unless they say so. The slab is Ir80, with its lowest 48 atoms held, in a cell of 1.19 nm² by 25 Å, with a dipole correction. Its k-mesh is 2×2 shifted for structures and 3×3 shifted for energies, which are extrapolated from a Gaussian smearing of 0.2 eV. Each energy had a search for lower electronic states. rev-vdW-DF2's also tested for a magnet, and the other methods have spin only where it found one. Wavenumbers are with the slab held still, so by the reduced mass the stretch of a bond to one of its atoms is too low, by up to about half where that atom is much the lighter. Reactants and products are each at their lowest found, and apart, from runs that aren't among those timed here. Atoms count as bonded within 1.22 times the sum of their covalent radii plus 0.1 Å, and hollows of different stacking aren't told apart.", "search": "The learned potential PET-MAD began 18 scans and 40 guesses with the bonds half made, and refined the lowest, which it also tried at 24 other places. Another learned potential climbed from 32 copies of the lowest tops. DFT tried 1 of the lowest paths, and a lower one may exist. Moves between sites and conformers are taken to be faster than the step. One calculator jumped between all these structures, which is the likely cause of any warning on its trajectory's energy.", "known_errors": ["Against 15 barriers of small molecules on Ru, Rh, Ir and NiAl, derived from measurements (three are those of functionals that match molecular beams, one of them RPBE), the mean absolute error was 0.41 eV (46% of the mean size) in rev-vdW-DF2, 0.50 (55%) in r²SCAN+rVV10, 0.35 (39%) in optB88-vdW and 0.16 (18%) in RPBE. On average rev-vdW-DF2 put the 7 from the gas 0.56 eV (77%) too low, the 5 splittings on the surface 0.29 eV (31%) too low and the 3 recombinations 0.28 eV (22%) too high. In rev-vdW-DF2, 29 differences between them of over 0.2 eV (0.87 on average) were 58% off, and 86% had the right sign. So rev-vdW-DF2 missed our pass mark (0.2 eV and 25%, with differences under 50% off and 85% right in sign). RPBE met it. Trends between faces are barely tested. No measured case had a halogen, a precursor or a large ligand, or was on Mo or a silicide.", "A random 162 steps were searched again on PET-MAD alone, about three times as hard and from another seed. In rev-vdW-DF2 its top was over 0.1 eV lower (about 14% of a typical barrier) in 24, and that much higher in 11. Only 10 of the lower ones were converged saddles that lead to the products, and those were at most 0.5 eV lower.", "As a test of the program alone, VASP made r²SCAN+rVV10 single points on the same structures for 1099 steps of smaller fragments without spin. Its barriers differed from our DFT code's by a mean 0.004 eV (0.6% of their mean size), and by at most 0.03."], "outcome": "The top is a saddle that was converged on DFT's forces, with a negative curvature along its mode. DFT relaxations from its two sides gave the structures before and after it. Those could stop at 0.05 eV/Å, so either may be a shelf and no true minimum.", "top_above_the_reactants_eV": {"rev-vdW-DF2": 0.77, "r²SCAN+rVV10": 0.8, "optB88-vdW": 0.83, "RPBE": 0.71, "range": "0.12 eV, 15% of their mean size (0.06 eV without RPBE)"}, "reaction_energy_eV": {"rev-vdW-DF2": 0.09, "r²SCAN+rVV10": 0.06, "optB88-vdW": 0.15, "RPBE": 0.03, "range": "0.12 eV, of values near zero (0.09 eV without RPBE)", "signs": "too near zero to tell"}, "rates": {"about": "By transition-state theory, at kT/h over the highest in free energy of the top and the two sides, with no tunnelling, diffusion or count of equivalent paths. Where two fragments meet, a constant is per site, and is to be multiplied by both coverages. The adsorbate's atoms vibrate harmonically on a rigid slab, with imaginary modes and those under 50 cm⁻¹ raised to that, which understates the entropy of what is loosely bound.", "°C": [200, 300, 400], "forward": {"rev-vdW-DF2_zero_point_change_to_the_top_eV": -0.14, "rev-vdW-DF2_prefactor_over_the_top_at_300_°C_per_s": "1.3e+13", "log10_rate_constant_per_s": {"rev-vdW-DF2": [6.4, 7.6, 8.5], "r²SCAN+rVV10": [6.0, 7.3, 8.2], "optB88-vdW": [5.7, 7.1, 8.0], "RPBE": [6.9, 8.1, 8.9], "range": [1.2, 1.0, 0.9], "range_without_RPBE": [0.7, 0.5, 0.5]}}, "backward": {"rev-vdW-DF2_zero_point_change_to_the_top_eV": -0.01, "rev-vdW-DF2_prefactor_over_the_top_at_300_°C_per_s": "8.4e+12", "log10_rate_constant_per_s": {"rev-vdW-DF2": [5.8, 7.1, 8.0], "r²SCAN+rVV10": [5.2, 6.6, 7.5], "optB88-vdW": [5.7, 7.0, 7.9], "RPBE": [5.8, 7.1, 8.0], "range": [0.6, 0.5, 0.5], "range_without_RPBE": [0.6, 0.5, 0.5]}}}, "in_rev-vdW-DF2": {"apart": {"CH3C(CH)(O)O*": "C to 2 Ir; O to 2 Ir; O to 1 Ir", "CH3C(C)(O)O*": "C to 2 Ir; O to 1 Ir (×2)", "H*": "H to 2 Ir"}, "along_the_path": {"before": {"eV_against_the_top_on_the_structures_mesh": -0.7, "parting_C1–H2_Å": 1.1, "bonded": "C to 2 Ir; O to 1 Ir (×2)"}, "top": {"eV_against_the_top_on_the_structures_mesh": 0.0, "parting_C1–H2_Å": 1.46, "bonded": "C to 2 Ir; H to 1 Ir; O to 1 Ir (×2)"}, "after": {"eV_against_the_top_on_the_structures_mesh": -0.7, "parting_C1–H2_Å": 2.87, "bonded": "C to 2 Ir; H to 2 Ir; O to 1 Ir (×2)"}}, "at_the_top": {"bonds_to_the_slab_Å": {"C1–Ir(s)": [1.92, 2.01], "H2–Ir(s)": [1.69], "O8–Ir(s)": [1.96], "O9–Ir(s)": [1.97]}, "own_bonds_Å": {"C1–C3": 1.56, "C3–C4": 1.52, "C4–H5": 1.1, "C4–H6": 1.1, "C4–H7": 1.1, "C3–O8": 1.4, "C3–O9": 1.41}, "bader_charge_e": -0.93, "bader_charges_e": {"C1": -0.3, "H2": 0.03, "C3": 1.0, "C4": 0.03, "H5": 0.03, "H6": 0.04, "H7": 0.02, "O8": -0.89, "O9": -0.89}, "work_function_eV": {"clean": 5.81, "with_it": 5.47}, "d_band_centre_of_the_bonded_atoms_when_clean_eV": -2.02, "largest_move_of_a_slab_atom_Å": 0.19, "wavenumbers_cm-1": "743i 150 166 186 204 213 341 381 461 516 553 580 644 666 802 842 895 1055 1067 1136 1343 1420 1425 1847 2961 3039 3046", "structure_Å": "C1 0.00 0.00 1.37; H2 -1.17 -0.77 1.81; C3 -0.01 1.23 2.33; C4 0.00 0.85 3.80; H5 0.90 0.26 4.03; H6 0.01 1.77 4.39; H7 -0.90 0.27 4.05; O8 1.13 1.99 2.02; O9 -1.16 1.98 2.03; Ir(s) 1.34 -0.59 0.12; Ir(s) -1.49 -0.61 0.16; Ir(s) 1.40 2.24 0.09; Ir(s) -1.48 2.23 0.10"}}, "run_times": ["a search for a fragment's poses with the learned potential PET-MAD (89 atoms): 569 s on 16 vCPUs (AMD EPYC).", "a search for a step's saddles with the learned potential PET-MAD (89 atoms): 1,368 s on 16 vCPUs (Intel Xeon).", "rev-vdW-DF2 search for a saddle and its ends in our DFT code, with the learned potential PET-MAD choosing the steps (89 atoms): 1,549 s on 16 vCPUs (Intel Xeon).", "rev-vdW-DF2 relaxation of a slab in our DFT code (80 atoms): 58 s on 16 vCPUs (Intel Xeon).", "rev-vdW-DF2 single point on a slab in our DFT code, with a search for lower electronic states, 3 runs (80 to 89 atoms): 29 to 641 s each on 16 vCPUs (AMD EPYC).", "r²SCAN+rVV10 single point on a slab in our DFT code, with a search for lower electronic states, 2 runs (80 to 89 atoms): 193 to 453 s each on 16 vCPUs (AMD EPYC, Intel Xeon).", "optB88-vdW single point on a slab in our DFT code, with a search for lower electronic states, 2 runs (80 to 89 atoms): 49 to 70 s each on 16 vCPUs (AMD EPYC).", "RPBE single point on a slab in our DFT code, with a search for lower electronic states, 2 runs (80 to 89 atoms): 56 to 87 s each on 16 vCPUs (AMD EPYC, Intel Xeon).", "searches for saddles and their ends with a learned potential, and not DFT (89 atoms): 6 s on one shared H100.", "rev-vdW-DF2 force constants of an adsorbate by finite differences in our DFT code, 2 runs (89 atoms): 562 to 892 s each on 16 vCPUs (AMD EPYC, Intel Xeon)."]}